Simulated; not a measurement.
{"formula": "RbCr3S5", "space_group": "C2/m", "property": "a calculation that gave no result", "of": {"calculation": "the dielectric response"}, "method": {"name": "the dielectric response, for the crystal as relaxed in r²SCAN", "program": "dft"}, "notes": ["Perturbation theory here doesn't take r²SCAN with spin. So this calculation moves atoms for the vibrations and the Born charges, and takes the electronic permittivity from HSE06, or failing that from PBEsol. It also repeats the whole in PBEsol, for comparison.", "The remaining notes are on the crystal's structure and ground state.", "r²SCAN can choose the wrong magnetic order, or give one to a crystal that really has none."], "caution": "The crystal's structure or ground state is in some doubt; see the notes after the results.", "structure": {"cell": {"a": 19.538, "b": 3.533, "c": 12.197, "beta": 123.03}, "sites": [["Rb", "4i", 0.246, 0, 0.3332], ["Cr", "2a", 0, 0, 0], ["Cr", "2c", 0, 0, 0.5], ["Cr", "4i", 0.3363, 0, 0.1112], ["Cr", "4i", 0.486, 0, 0.731], ["S", "4i", 0.0755, 0, 0.8936], ["S", "4i", 0.0912, 0, 0.4175], ["S", "4i", 0.2427, 0, 0.8836], ["S", "4i", 0.4207, 0, 0.8476], ["S", "4i", 0.425, 0, 0.3494]], "relaxed_in": "r²SCAN", "starting_structure": "a calculated one from the Materials Project"}, "ground_state": {"method": "r²SCAN", "program": "dft", "energy_above_hull_meV_per_atom": 0, "magnetic_order": "antiferromagnetic", "kind_of_order_is_decided_in_this_method": false}, "notes_on_the_results": {"notes": ["It was stopped before it finished.", "The remaining notes are on the crystal's structure and ground state.", "The magnetic order is undecided, since the lowest states are too close to rank with confidence.", "In its magnetic order, a distortion shifts atoms by up to 0.03 Å, which is averaged out in the structure that is given.", "Without a U, the gap in r²SCAN of a compound with moments on an open d shell can be several times too narrow."]}, "run_times": {"this_calculation": ["HSE06 single point (36 atoms, 12 k-points, spin-polarised): 94 s on 16 vCPUs (AMD EPYC).", "PBEsol+U single point (36 atoms, 20 k-points, spin-polarised): 14 s on 16 vCPUs (AMD EPYC).", "r²SCAN single point with Berry-phase polarisation, out of memory, 3 runs (36 atoms, 11×11×11 k-mesh, spin-polarised): 33 to 38 s each on 32 vCPUs (Intel Xeon), summing to 1.7 min.", "PBEsol+U relaxation (36 atoms, 20 k-points, spin-polarised, 5 steps): 23 s on 16 vCPUs (AMD EPYC).", "Together these used 90 vCPU-minutes."]}}